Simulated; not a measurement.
{"formula": "Na2UTiN4", "space_group": "P2/m", "property": "orbital make-up of the electronic states", "method": {"name": "r²SCAN, with Löwdin's projections of the states", "program": "our DFT code", "known_error": "In our tests on 61 crystals, our DFT code and VASP agreed within 0.05 eV on a centre and 1 point on a share nine times in ten, but another choice of orbitals often changes a share by 10 to 60% of itself, and typically moves a centre by 0.1 eV, or by 0.3 for an early metal's d and 0.7 for a metal's p."}, "notes": ["Our DFT code projects the states on free atoms' orbitals, made orthogonal by Löwdin's method, and our own script averages over energy, so counts and shares are approximate.", "A shell's centre is the mean energy of the middle 80% of its filled states, over all its element's atoms, and its marks are the means around their 10% and 90% points. Its count includes its share of the bonds, so a formally empty shell has one too.", "What a shell has below the lowest energy that is counted, as in the 2s bands of N, O and F, is left out, so its count can be short.", "Energies are from the valence-band top, and states are counted down to −12 eV. A shell may have gaps between its marks, so its centre is a mean and needn't be a level. Weight in a distant band can pull a mark far out, and the centre too.", "In reality the 5f states of U are much changed by spin–orbit coupling and by correlation, which are left out, so their figures are only a rough guide.", "The shares of the highest filled and the lowest empty state are means over any states that are degenerate with them. Those within 0.3 eV can differ, since a flatter band nearby can outweigh that state.", "The rest of the states lies in shells that aren't named, such as most elements' outer s, or in no orbital, as between the atoms. Most metals' empty p shells aren't projected on, so their neighbours' counts and shares take in part of that weight.", "The d shell of U is wide enough to take in part of the neighbours' states, so its weight in the filled states can be too high.", "The remaining notes are on the crystal's structure and ground state.", "In our tests against measurement, r²SCAN bound U₂N₃ too strongly, by 0.12 to 0.15 eV per atom, though it had UN's formation energy right.", "With spin–orbit coupling a gap in r²SCAN is usually too narrow, so it needn't be nearer the real one than the gap without."], "structure": {"cell": {"a": 5.509, "b": 3.35, "c": 5.852, "beta": 107.17}, "sites": [["Na", "1a", 0, 0, 0], ["Na", "1e", 0.5, 0.5, 0], ["U", "1f", 0, 0.5, 0.5], ["Ti", "1g", 0.5, 0, 0.5], ["N", "2m", 0.2402, 0, 0.6892], ["N", "2n", 0.2713, 0.5, 0.3152]], "relaxed_in": "r²SCAN", "starting_structure": "a calculated one from the Alexandria database"}, "values": {"filled_shells": {"U 6d": {"electrons_per_atom": 2.0, "centre_eV": -3.62, "lower_mark_eV": -4.8, "upper_mark_eV": -1.9}, "U 5f": {"electrons_per_atom": 2.6, "centre_eV": -1.99, "lower_mark_eV": -3.7, "upper_mark_eV": -0.8}, "Ti 3d": {"electrons_per_atom": 2.2, "centre_eV": -2.95, "lower_mark_eV": -4.9, "upper_mark_eV": -1.4}, "N 2p": {"electrons_per_atom": 4.0, "centre_eV": -2.6, "lower_mark_eV": -4.2, "upper_mark_eV": -0.9}}, "shares_within_0.3_eV_of_the_valence_band_top_percent": {"N 2p": 60, "U 5f": 28, "Ti 3d": 2, "U 6d": 1, "the rest": 9}, "shares_within_0.3_eV_of_the_conduction_band_bottom_percent": {"U 5f": 71, "Ti 3d": 20, "N 2p": 5, "the rest": 3}, "shares_of_the_highest_filled_state_percent": {"N 2p": 60, "U 5f": 32, "the rest": 8}, "shares_of_the_lowest_empty_state_percent": {"U 5f": 66, "Ti 3d": 27, "N 2p": 3, "the rest": 4}}, "ground_state": {"method": "r²SCAN", "program": "our DFT code", "energy_above_hull_meV_per_atom": 11, "magnetic_order": "none"}, "notes_on_the_results": {"notes": ["The remaining notes are on the crystal's structure and ground state.", "At its size, the gap in r²SCAN is typically 20 to 40% too narrow, by our tests, and can be under half the real one."]}, "run_times": {"this_property": ["Our DFT code, r²SCAN single point with density of states (8 atoms, 324 k-points, 1,870-point k-mesh for the density of states): 19 s on 16 vCPUs (Intel Xeon)."]}}